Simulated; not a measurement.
{"step": "HCHO* → HCO* + H*", "covered_by": "acac*, 5 in the cell, or 3.1 a nm²", "abbreviations": {"acac": "acetylacetonate, C5H7O2"}, "face": "Ir(111)", "about": "Part of a network of reactions for the thermal atomic layer deposition of Ir on itself. The slab was cut from the crystal at rev-vdW-DF2's lattice (a = 3.859 Å), and is 11.1 Å thick, with its lowest 67% of atoms held. In rev-vdW-DF2's tests of this slab with Cl, CO and an adatom, a finer k-mesh than the energies' moved an energy of adsorption by up to 0.02 eV (1.0%), a wider cell (where the site was the same) by 0.05 eV (2.3%), and more held layers by 0.06 eV (2.9%), where the percentages are of those energies' mean size.", "method": "Plane-wave PAW DFT in our DFT code. rev-vdW-DF2 made the structures and vibrations, from starts that learned potentials proposed, and r²SCAN+rVV10, optB88-vdW and RPBE are single points on those structures. optB88-vdW is close kin to rev-vdW-DF2, so their agreement shows little. RPBE has no dispersion, so it binds large fragments too weakly, to the slab and to each other. A star marks what is adsorbed. Energies are electronic, with no zero-point energy unless they say so. PET-MAD ran with D3 dispersion. The slab is Ir150, with its lowest 100 atoms held, in a cell of 1.61 nm² by 30 Å, with a dipole correction. Its k-mesh is 2×2 shifted for structures and 3×3 shifted for energies, which are extrapolated from a Gaussian smearing of 0.2 eV. Each energy had a search for lower electronic states. rev-vdW-DF2's also tested for a magnet, and the other methods have spin only where it found one. In a bond or a structure the slab's atoms are marked (s) and the layer's (l), and z is from the slab's highest atom under the layer alone. Atoms count as bonded within 1.22 times the sum of their covalent radii plus 0.1 Å, and hollows of different stacking aren't told apart. Wavenumbers are with the slab held still, so by the reduced mass the stretch of a bond to one of its atoms is too low, by up to about half where that atom is much the lighter. The layer is held still too, so the stretch of a heavy atom's bond to one of its light atoms can be several times too low. The layer's copies are spectators, and whatever the equation names is added to them. Every structure has that same count, which stay whole on the slab but are arranged anew, and its energy is taken against the layer alone, as its own search arranged it, which needn't be the lowest way. What is added can squeeze the spectators into the rest of a small cell, which can cost more than on a wide face at this coverage. Only a metal atom that is added, bare or in a complex, may bond to spectators, and not if one of its ligands is their like. Any other bond to one counts as another species, and so as another step. Whether such a layer would form, or last at a process's temperature, isn't tested here. Each reactant and product is at its lowest found, in a cell of its own with the whole layer.", "the_layer_alone_in_rev-vdW-DF2": {"copies_by_their_bonds": {"C to 1 Ir; O to 1 Ir (×2)": 3, "C to 1 Ir (×2); O to 1 Ir (×2)": 2}}, "search": "The learned potential PET-MAD began 18 scans and 40 guesses with the bonds half made, tried tops in 64 further arrangements of the spectators, and refined the lowest. DFT tried 3 of its lowest paths, and a lower one may exist. Moves between sites, of the spectators too, are taken to be faster than the step.", "known_errors": ["Against 15 barriers of small molecules on Ru, Rh, Ir and NiAl, derived from measurements (three are those of functionals that match molecular beams, one of them RPBE), the mean absolute error was 0.41 eV (46% of the mean size) in rev-vdW-DF2, 0.50 (55%) in r²SCAN+rVV10, 0.35 (39%) in optB88-vdW and 0.16 (18%) in RPBE. On average rev-vdW-DF2 put the 7 from the gas 0.56 eV (77%) too low, the 5 splittings on the surface 0.29 eV (31%) too low and the 3 recombinations 0.28 eV (22%) too high. In rev-vdW-DF2, 29 differences between them of over 0.2 eV (0.87 on average) were 58% off, and 86% had the right sign. So rev-vdW-DF2 missed our pass mark (0.2 eV and 25%, with differences under 50% off and 85% right in sign). RPBE met it. Trends between faces are barely tested. No measured case had a halogen, a precursor or a large ligand, or was on Mo or a silicide.", "That check is of clean faces. Among spectators only two values were checked, water's binding among O on Ru and CO's barrier to burning among O on Rh (with 0.44 of a layer, against the measured 0.5), and the mean absolute error was 0.18 eV (20% of the mean size) in rev-vdW-DF2, 0.33 (37%) in r²SCAN+rVV10, 0.18 (21%) in optB88-vdW and 0.27 (30%) in RPBE. These are too few for a pass.", "A lower arrangement may exist. A fragment that is no step's reactant has seldom had such a start.", "Of 161 random states and tops on covered faces, a search twice as long from another seed found one lower by over 0.1 eV for 29 (18%), by 1.12 eV at most, and only a higher one for 25. It found one for 1 of the 2 that had none.", "In 14 random cases with no spin in the narrower cells, VASP's r²SCAN+rVV10 gave the saddles' heights over their two ends within 0.008 eV of this program's on average (1.0% of their mean size), and 0.04 eV at worst."], "outcome": "The top is a saddle that was converged on DFT's forces, with a negative curvature along its mode. DFT relaxations from its two sides gave the structures before and after it. Those could stop at 0.05 eV/Å, so either may be a shelf and no true minimum. The saddle's mode hardly changes the reacting C–H distance, so it's mainly another motion, such as a turn, a slide or an approach to the slab.", "top_above_the_reactants_eV": {"covered": {"rev-vdW-DF2": 0.1, "r²SCAN+rVV10": 0.08, "optB88-vdW": 0.14, "RPBE": 0.1, "range": "0.06 eV, 57% of their mean size (0.06 eV without RPBE)"}, "clean": {"rev-vdW-DF2": 0.18, "r²SCAN+rVV10": 0.21, "optB88-vdW": 0.2, "RPBE": 0.14}}, "top_above_the_free_molecule_eV": {"covered": {"rev-vdW-DF2": -0.7, "r²SCAN+rVV10": -1.0, "optB88-vdW": -0.64, "RPBE": 0.38, "range": "1.38 eV, 203% of their mean size (0.36 eV without RPBE)", "signs": "differ, but only by RPBE's"}, "clean": {"rev-vdW-DF2": -0.89, "r²SCAN+rVV10": -1.12, "optB88-vdW": -0.83, "RPBE": -0.12}}, "top_above_the_products_eV": {"covered": {"rev-vdW-DF2": 0.47, "r²SCAN+rVV10": 0.57, "optB88-vdW": 0.53, "RPBE": 0.29, "range": "0.28 eV, 60% of their mean size (0.10 eV without RPBE)"}, "clean": {"rev-vdW-DF2": 0.81, "r²SCAN+rVV10": 0.92, "optB88-vdW": 0.81, "RPBE": 0.83}}, "reaction_energy_eV": {"covered": {"rev-vdW-DF2": -0.37, "r²SCAN+rVV10": -0.49, "optB88-vdW": -0.39, "RPBE": -0.18, "range": "0.31 eV, 87% of their mean size (0.12 eV without RPBE)", "signs": "agree"}, "clean": {"rev-vdW-DF2": -0.62, "r²SCAN+rVV10": -0.71, "optB88-vdW": -0.61, "RPBE": -0.69}}, "rise_of_the_top_from_the_clean_face_eV": {"rev-vdW-DF2": 0.19, "r²SCAN+rVV10": 0.12, "optB88-vdW": 0.2, "RPBE": 0.5, "range": "0.38 eV, 150% of their mean size (0.08 eV without RPBE)", "signs": "agree"}, "rates": {"about": "By transition-state theory, at kT/h over the highest in free energy of the top and the two sides, with no tunnelling, diffusion or count of equivalent paths. Where two fragments meet, a constant is per site, and is to be multiplied by both coverages. The adsorbate's atoms vibrate harmonically on a rigid slab, with imaginary modes and those under 50 cm⁻¹ raised to that, which understates the entropy of what is loosely bound. They leave out the layer's own vibrations and the entropy of its arrangements.", "°C": [200, 300, 400], "forward": {"rev-vdW-DF2_zero_point_change_to_the_top_eV": -0.07, "rev-vdW-DF2_prefactor_over_the_top_at_300_°C_per_s": "3.1e+12", "log10_rate_constant_per_s": {"rev-vdW-DF2": [12.1, 12.2, 12.3], "r²SCAN+rVV10": [12.3, 12.4, 12.4], "optB88-vdW": [11.7, 11.9, 12.0], "RPBE": [12.1, 12.2, 12.3], "range": [0.6, 0.5, 0.4], "range_without_RPBE": [0.6, 0.5, 0.4]}}, "backward": {"rev-vdW-DF2_zero_point_change_to_the_top_eV": 0.02, "rev-vdW-DF2_prefactor_over_the_top_at_300_°C_per_s": "3.8e+12", "log10_rate_constant_per_s": {"rev-vdW-DF2": [7.3, 8.2, 8.8], "r²SCAN+rVV10": [6.2, 7.3, 8.1], "optB88-vdW": [6.7, 7.7, 8.4], "RPBE": [9.3, 9.8, 10.2], "range": [3.1, 2.5, 2.1], "range_without_RPBE": [1.1, 0.9, 0.7]}}, "from_the_gas": {"about": "Of an ideal gas that is trapped at every collision, and then either leaves or takes this step, on 15 sites a nm². It assumes a free way to where the path begins, which may be a ready hole in the layer, so the real chance may be orders of magnitude lower.", "collisions_per_site_and_s_at_10_Pa": [15000.0, 13000.0, 12000.0], "log10_chance_per_collision_if_the_way_in_is_free": {"rev-vdW-DF2": [0.0, 0.0, -0.1], "r²SCAN+rVV10": [0.0, 0.0, 0.0], "optB88-vdW": [0.0, -0.1, -0.3], "RPBE": [-9.0, -8.2, -7.6], "range": [9.0, 8.2, 7.6], "range_without_RPBE": [0.0, 0.1, 0.3]}}}, "in_rev-vdW-DF2": {"apart": {"HCHO*": "C to 1 Ir; O to 1 Ir", "HCO*": "C to 1 Ir; O to 1 Ir", "H*": "H to 1 Ir"}, "along_the_path": {"before": {"eV_against_the_top_on_the_structures_mesh": -0.09, "parting_C1–H3_Å": 1.1, "bonded": "C to 1 Ir; O to 1 Ir"}, "top": {"eV_against_the_top_on_the_structures_mesh": 0.0, "parting_C1–H3_Å": 1.17, "bonded": "C to 1 Ir; O to 1 Ir"}, "after": {"eV_against_the_top_on_the_structures_mesh": -0.51, "parting_C1–H3_Å": 2.48, "bonded": "C to 1 Ir; H to 1 Ir; O to 1 Ir"}}, "at_the_top": {"bonds_to_the_slab_Å": {"C1–Ir(s)": [2.11], "O4–Ir(s)": [2.07]}, "own_bonds_Å": {"C1–H2": 1.11, "C1–H3": 1.17, "C1–O4": 1.36}, "bader_charge_e": -0.53, "bader_charges_e": {"C1": 0.46, "H2": 0.02, "H3": -0.01, "O4": -0.99}, "work_function_eV": {"the_layer_alone": 3.24, "with_it": 3.14}, "wavenumbers_cm-1": "102i 234 273 403 472 570 996 1088 1149 1320 2152 2852", "to_the_nearest_spectators_Å": ["H2–H(l) 2.20", "O4–H(l) 2.43", "H3–C(l) 2.55"], "structure_Å": "C1 0.00 0.00 1.76; H2 -0.14 -0.70 2.61; H3 -0.97 0.66 1.72; O4 1.08 0.81 1.87; Ir(s) -0.05 -1.00 -0.10; Ir(s) 1.32 1.33 -0.12; H(l) 0.83 -2.63 3.04; H(l) 2.39 -0.28 3.61; C(l) -2.17 1.80 3.66"}}, "notes": ["Some of the clean face's values are from a cell of another width.", "On the clean face, the saddle's mode hardly changes the reacting C–H distance, so it's mainly another motion, such as a turn, a slide or an approach to the slab.", "In RPBE the reactant lies above the free molecule at this structure, so barriers and rates from that state mean little there."], "doubts": ["The barrier to getting through the layer from the gas has no estimate here, and may be what limits this step.", "Some of these results are doubtful; see the notes after them."], "notes_on_the_results": {"doubts": ["In rev-vdW-DF2 1 of 3 starts of HCHO* on the clean face didn't stay as they were. The lowest of those became HCO* + H*, 0.55 eV below the given state, which may be short-lived."]}, "run_times": ["a search for a fragment's layers with the learned potential PET-MAD (276 atoms): 7,503 s on 16 vCPUs (AMD EPYC).", "anneals by molecular dynamics, and relaxations with a learned potential, and not DFT (220 atoms): 168 s on one shared H100.", "relaxations with a learned potential, and not DFT (220 atoms): 5 s on one shared H100.", "rev-vdW-DF2 relaxation of a slab in our DFT code, 5 runs (220 atoms): 433 to 1,259 s each on 16 vCPUs (AMD EPYC).", "a run of our DFT code that needed more memory (220 atoms): 724 s on 32 vCPUs (AMD EPYC).", "rev-vdW-DF2 single point on a slab in our DFT code, with a search for lower electronic states (220 atoms): 925 s on 60 vCPUs (Intel Xeon).", "a search for a fragment's poses with the learned potential PET-MAD (154 atoms): 419 s on 16 vCPUs (AMD EPYC).", "a search for a step's saddles with the learned potential PET-MAD, 2 runs (154 to 224 atoms): 1,771 to 3,908 s each on 16 vCPUs (AMD EPYC, Intel Xeon).", "a search for a fragment's poses among spectators with the learned potential PET-MAD (224 atoms): 1,793 s on 16 vCPUs (Intel Xeon).", "rev-vdW-DF2 search for a saddle and its ends in our DFT code, with the learned potential PET-MAD choosing the steps (224 atoms): 9,089 s on 16 vCPUs (Intel Xeon).", "rev-vdW-DF2 single point on a slab in our DFT code, with a search for lower electronic states, 2 runs (220 to 224 atoms): 809 to 3,268 s each on 32 vCPUs (AMD EPYC, Intel Xeon).", "r²SCAN+rVV10 single point on a slab in our DFT code, with a search for lower electronic states, 2 runs (220 to 224 atoms): 532 to 1,077 s each on 32 vCPUs (AMD EPYC, Intel Xeon).", "optB88-vdW single point on a slab in our DFT code, with a search for lower electronic states, 2 runs (220 to 224 atoms): 144 to 193 s each on 32 vCPUs (AMD EPYC, Intel Xeon).", "RPBE single point on a slab in our DFT code, with a search for lower electronic states, 2 runs (220 to 224 atoms): 128 to 134 s each on 32 vCPUs (AMD EPYC).", "rev-vdW-DF2 single point on a slab in our DFT code, with a search for lower electronic states (220 atoms): 176 s on 16 vCPUs (AMD EPYC).", "rev-vdW-DF2 force constants of an adsorbate by finite differences in our DFT code (224 atoms): 1,266 s on 16 vCPUs (AMD EPYC)."]}